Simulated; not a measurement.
{"formula": "Ni8Al2Si", "space_group": "C2/m", "property": "optical response and colour of a metal", "method": {"name": "r²SCAN", "program": "dft", "known_error": "In our tests on 21 metals, its reflectance near 633 nm missed the measured one by 4 percentage points in the median, but by 19 to 28 in copper, TiN and AuAl₂, and in an earlier test by 38 in VN."}, "notes": ["The spectrum is that of independent particles, without local fields or spin–orbit coupling. The free electrons' damping isn't calculated, but taken as 0.1 eV. The transitions between bands are smeared by 0.1 eV, and their lifetimes, which would smooth peaks and dips, are left out.", "A reflectance is a flat surface's at normal incidence, and the colour is that of its mirror reflection in daylight. They and ε are means over polarisations. The film is free-standing and has that mean ε, and the sunlight is AM1.5G. The sphere is far smaller than the wavelength, and a value for a range is a mean over photon energy.", "The lowest plasmon is taken as the first energy at which ε₁ rises through zero with an ε₂ under 2, or under 5 if that zero is sharp. The strongest peak of energy loss can lie far higher. Over 8 eV ε₁ often grazes zero, so the plasmon can be many eV wide, and another zero could have counted. Its energy hasn't been tested against measurement."], "values": {"unscreened_plasma_energy_of_free_electrons_eV": 4.27, "least_unscreened_plasma_energy_over_polarisations_eV": 3.9, "polarisation_of_plasmon_and_onset": "in the direction in which the crystal conducts best", "lowest_plasmon_eV": 18.68, "interband_onset_eV": null, "reflectance_percent": {"450 nm": 53, "550 nm": 59, "633 nm": 63, "650 nm": 63}, "permittivity_at_633_nm": {"ε1": -8.4, "ε2": 18}, "interband_ε2": {"0.5 eV": 75, "0.75 eV": 51, "1 eV": 39, "1.25 eV": 33, "1.5 eV": 25, "2 eV": 17, "3 eV": 8.2, "5 eV": 8.2}, "plasmonic_quality_−ε1/ε2_at_633_nm": 0.48, "colour_CIELAB": {"L*": 81, "a*": 0, "b*": 6, "C*": 6}, "sunlight_absorbed_by_an_opaque_piece_percent": 36, "daylight_through_a_10_nm_film_percent": 28, "width_of_hyperbolic_range_eV": 0.0, "absorption_of_a_small_sphere_in_water_um2_per_um3": {"400 to 700 nm": 22, "700 to 1350 nm": 4.6}, "mean_interband_ε2_from_800_to_2500_nm": 42}, "structure": {"cell": {"a": 12.52, "b": 3.641, "c": 5.447, "beta": 105.02}, "sites": [["Ni", "4i", 0.0905, 0, 0.4488], ["Ni", "4i", 0.1736, 0, 0.9145], ["Ni", "4i", 0.3564, 0, 0.8113], ["Ni", "4i", 0.462, 0, 0.2672], ["Al", "4i", 0.2815, 0, 0.3468], ["Si", "2a", 0, 0, 0]], "relaxed_in": "r²SCAN", "starting_structure": "a calculated one from the Alexandria database"}, "ground_state": {"method": "r²SCAN", "program": "dft", "energy_above_hull_meV_per_atom": 77, "magnetic_order": "none"}, "notes_on_the_results": {"notes": ["The free electrons' plasma energy is 4.27 eV (4.8 along c, 4.0 perpendicular to the bc plane and 3.9 along b). The plasmon is given for light polarised in the direction in which the crystal conducts best. That polarisation's ε₁ first rises through zero at 3.80 eV, but with an ε₂ of 6.2 that is too damped to count as a plasmon. The lowest zero that is sharp, or has little loss, is the plasmon at 18.68 eV.", "Up to 8 eV, the mean ε₂ of the transitions between bands has a local peak of 10 at 5.5 eV. For light polarised in the direction in which the crystal conducts best, the ε₂ of the transitions between bands is already over 1 at 0.3 eV, the lowest energy that is looked at, so no onset is given. A clear window, in which it stays under 1 just above the plasmon, is looked for only where the plasmon lies under 5 eV.", "Between 0.5 and 5 eV, a small sphere of it in water absorbs with its most prominent peak at 3.80 eV, where its cross-section for each volume is 46 μm² per μm³ and ε is 0.05 + 6.1i for the polarisation that absorbs most. The sphere's plasmon needs ε₁ near −3.5 and a small ε₂.", "From 3.30 eV to 3.86 eV, ε₁ is negative for one polarisation and positive for another, and that is the widest of several such stretches. But to count as hyperbolic it has to be larger in size than ε₂ in both, and no such range is 0.05 eV wide. Within that stretch it comes nearest at 3.53 eV, where ε is −0.78 + 7.0i at 31° from c and 0.76 + 6.7i along b."]}, "run_times": {"this_property": ["r²SCAN single point with independent-particle optics (11 atoms, 540 k-points, 270-point k-mesh for the optics, 160 bands, k·p interpolation between the k-points): 66 s on 16 vCPUs (AMD EPYC)."]}}